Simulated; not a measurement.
{"formula": "BaTaO2N", "space_group": "P4/mmm", "property": "Seebeck coefficient against doping and temperature", "of": {"carriers": "electrons"}, "method": {"name": "Boltzmann equation at a constant relaxation time, on r²SCAN's bands with spin–orbit coupling", "program": "The DFT code and BoltzTraP2 26.3.1", "known_error": "In our tests on 18 doped crystals with gaps under 1 eV in r²SCAN, it missed 76 measured coefficients by 24 μV/K in the median, and nine in ten by under 100."}, "notes": ["BoltzTraP2 interpolated the bands from 259 k-points that symmetry leaves distinct, and misses further points near the edges by about 1 meV.", "Each mass is that of one parabolic band with as many electrons and the same conductivity or Seebeck coefficient. Those are of the electrons alone, and count the undoped crystal's own among them.", "The values without an axis are for grains of all orientations side by side.", "While one sign of carrier conducts, the coefficient depends on how the relaxation time changes with energy, and not on its length. The second set of values has scattering in proportion to the density of states, which in doped crystals missed measurements by more, nearly always falling short, and sometimes had the wrong sign.", "Doping only moves the Fermi level in the static crystal's bands, which is crude at 10²¹ per cm³. Phonon drag and polarons are left out, and whether the crystal can be so doped or so heated isn't calculated."], "caution": "Some of these results are doubtful; see the notes after them.", "values": {"net_doping_per_cm3": [1e+18, 1e+19, 1e+20, 1e+21], "seebeck_coefficient_microvolt_per_K": {"300 K": [-393, -213, -102, -41], "600 K": [-531, -346, -187, -80], "900 K": [-177, -408, -251, -111]}, "seebeck_coefficient_with_scattering_by_density_of_states_microvolt_per_K": {"300 K": [-308, -131, -38, -23], "600 K": [-419, -234, -90, -42], "900 K": [-225, -297, -144, -62]}, "seebeck_coefficient_by_axis_microvolt_per_K": {"a": {"300 K": [-398, -216, -96, -38], "600 K": [-531, -340, -178, -72], "900 K": [-431, -413, -239, -102]}, "c": {"300 K": [-364, -191, -140, -52], "600 K": [-527, -381, -233, -99], "900 K": [244, -389, -297, -136]}}, "conductivity_over_relaxation_time_1e18_per_ohm_m_s": {"300 K": [0.068, 0.65, 5.7, 55], "600 K": [0.061, 0.6, 5.7, 55], "900 K": [0.17, 0.59, 5.6, 54]}, "conductivity_over_relaxation_time_by_axis_1e18_per_ohm_m_s": {"a": {"300 K": [0.086, 0.84, 7.5, 61], "600 K": [0.077, 0.76, 7.1, 60], "900 K": [0.16, 0.72, 6.7, 58]}, "c": {"300 K": [0.031, 0.27, 2.3, 42], "600 K": [0.028, 0.27, 2.9, 44], "900 K": [0.19, 0.35, 3.4, 45]}}, "undoped_seebeck_coefficient_microvolt_per_K": {"300 K": 72, "600 K": 37, "900 K": -6}, "undoped_seebeck_coefficient_with_scattering_by_density_of_states_microvolt_per_K": {"300 K": -143, "600 K": -79, "900 K": -120}, "undoped_seebeck_coefficient_by_axis_microvolt_per_K": {"a": {"300 K": -680, "600 K": -469, "900 K": -361}, "c": {"300 K": 891, "600 K": 566, "900 K": 388}}, "undoped_conductivity_over_relaxation_time_1e18_per_ohm_m_s": {"300 K": 5.2e-06, "600 K": 0.0085, "900 K": 0.16}, "undoped_conductivity_over_relaxation_time_by_axis_1e18_per_ohm_m_s": {"a": {"300 K": 4e-06, "600 K": 0.0065, "900 K": 0.12}, "c": {"300 K": 7.4e-06, "600 K": 0.012, "900 K": 0.22}}, "undoped_carriers_of_each_sign_per_cm3": {"300 K": 37000000000000.0, "600 K": 6.9e+16, "900 K": 1.5e+18}, "fermi_level_above_the_conduction_band_bottom_eV": {"300 K": [-0.05, 0.02, 0.14, 0.39], "600 K": [-0.17, -0.04, 0.11, 0.38], "900 K": [-0.27, -0.14, 0.06, 0.37]}, "conductivity_mass_in_electron_masses": {"300 K": [0.42, 0.44, 0.49, 0.51], "600 K": [0.47, 0.47, 0.49, 0.52], "900 K": [0.49, 0.49, 0.5, 0.52]}, "seebeck_mass_in_electron_masses": {"300 K": [0.46, 0.5, 0.79, 1.4], "600 K": [0.71, 0.74, 0.92, 1.4], "900 K": [0.95, 0.96, 1.1, 1.4]}, "highest_power_factor_over_relaxation_time_1e10_W_per_m_K2_s": {"300 K": 9.7, "600 K": 35, "900 K": 67}, "doping_at_that_power_factor_per_cm3": {"300 K": 7e+20, "600 K": 1e+21, "900 K": 1e+21}, "seebeck_coefficient_at_that_power_factor_microvolt_per_K": {"300 K": -50, "600 K": -80, "900 K": -111}, "with_a_coefficient_of_at_least_100_microvolt_per_K": {"highest_power_factor_over_relaxation_time_1e10_W_per_m_K2_s": {"300 K": 6.0, "600 K": 33}, "doping_at_that_power_factor_per_cm3": {"300 K": 1e+20, "600 K": 6e+20}, "seebeck_coefficient_at_that_power_factor_microvolt_per_K": {"300 K": -101, "600 K": -101}}, "gap_of_these_bands_eV": 0.63}, "structure": {"cell": {"a": 4.101, "c": 4.104}, "sites": [["Ba", "1a", 0, 0, 0], ["Ta", "1d", 0.5, 0.5, 0.5], ["O", "2e", 0, 0.5, 0.5], ["N", "1c", 0.5, 0.5, 0]], "relaxed_in": "r²SCAN", "starting_structure": "a calculated one from the Materials Project"}, "ground_state": {"method": "r²SCAN", "program": "dft", "energy_above_hull_meV_per_atom": 76, "magnetic_order": "none"}, "notes_on_the_results": {"notes": ["The undoped crystal's own electrons and holes change the coefficient by 10 μV/K or more up to 10¹⁹ per cm³ at 900 K, and the second set's often at heavier doping and lower temperature too. Those values hang on the gap, and on giving electrons and holes the same relaxation time. r²SCAN usually makes a gap too narrow. HSE06 gives these bands a gap of 1.43 eV.", "The bands have a gap of 0.63 eV, against a gap of 0.72 eV without spin–orbit coupling.", "Within 0.3 eV of their bottom, the conduction bands have minima at Γ (one valley) and at Γ (one valley, 0.13 eV higher).", "The undoped values hang on the gap, and the coefficient above all on the assumption that electrons and holes have the same relaxation time. At 300 and 600 K the two sets disagree even in its sign, so the bands alone don't settle it. At 300 and 600 K they hold only for a perfect crystal, since a real one's defects can outnumber so few carriers. At 300 K the coefficient can be tens of μV/K off, since the sums count no state over 18 kT from the Fermi level.", "The highest power factor is sought among the dopings of 10¹⁷ to 10²¹ per cm³ that give the coefficient the carriers' own sign, and leave the Fermi level within 0.5 eV of the gap. At 600 and 900 K it is still rising at one of those limits. At 300 and 600 K its coefficient is under 100 μV/K in size, so the carriers' own conduction of heat would leave a poor thermoelectric.", "The remaining notes are on the crystal's structure and ground state.", "The crystal lies 76 meV per atom above another structure of this formula, one from our own calculations in space group P3_121.", "At its size, the gap in r²SCAN is typically 20 to 40% too narrow, by our tests, and can be under half the real one."]}, "run_times": {"this_property": ["r²SCAN+SOC single point with band energies, 2 runs (5 atoms, 250 k-points): 13 s (bands at 20 k-points) and 23 s (bands at 70 k-points) on 4 vCPUs (Intel Xeon).", "r²SCAN+SOC single point with band energies, 2 runs (5 atoms, 250 k-points): 8 s (bands at 86 k-points) and 16 s (bands at 115 k-points) on 16 vCPUs (Intel Xeon).", "BoltzTraP2, band interpolation and Boltzmann transport (5 atoms, 6 bands, 259 irreducible k-points): 17 s on 4 vCPUs (AMD EPYC).", "BoltzTraP2, band interpolation and search for valleys (5 atoms, 6 bands, 259 irreducible k-points): 20 s on 4 vCPUs (AMD EPYC).", "Together these used 11 vCPU-minutes."]}}